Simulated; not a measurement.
{"formula": "DyNiSb", "space_group": "F-43m", "property": "refractive index and optical absorption", "method": {"name": "r²SCAN by independent particles, moved to HSE06's gap, without excitons, local fields, phonons or spin–orbit coupling", "program": "our DFT code"}, "notes": ["The 4f electrons of Dy are held in the core, so every transition from or to them is missing, and the real crystal can absorb light below these onsets.", "The onsets share the error of HSE06's gap. In our tests on eight compounds of Cr, Fe, Co or Ni without moments, HSE06's gap was always wider than the measured one, by 0.5 to 2.3 eV, about as much as it lay above plain r²SCAN's.", "Coordinates of k are in the reciprocal axes of the conventional cell.", "The remaining notes are on the crystal's structure and ground state.", "Dy is calculated as trivalent, with its 4f electrons held in the core, so their moment and levels are left out. Its PAW file is pslibrary's, regenerated with an added f projector that was set by agreement with VASP.", "The ground state's values with spin–orbit coupling are our DFT code's without it, plus the changes that VASP finds in r²SCAN, since our DFT code can't add it with our PAW files that hold 4f electrons in the core."], "caution": "Some of these results are doubtful; see the notes after them.", "structure": {"cell": {"a": 6.309}, "sites": [["Dy", "4a", 0, 0, 0], ["Ni", "4c", 0.25, 0.25, 0.25], ["Sb", "4b", 0.5, 0.5, 0.5]], "relaxed_in": "r²SCAN", "starting_structure": "a measured one from the Crystallography Open Database"}, "values": {"refractive_index_at_long_wavelengths": 3.99, "electronic_permittivity": 15.9, "refractive_index_at_589_nm": 4.5, "abbe_number": null, "onset_of_direct_absorption_at_1_per_μm_eV": 1.54, "onset_above_band_gap_eV": 1.09, "onset_of_direct_absorption_at_10_per_μm_eV": 1.58, "direct_absorption_at_589_nm_per_μm": 46, "efficiency_of_an_ideal_solar_cell_0.5_μm_thick_by_direct_absorption_percent": 4.5}, "ground_state": {"method": "r²SCAN", "program": "our DFT code", "energy_above_hull_meV_per_atom": 0, "magnetic_order_without_4f_moments": "none"}, "notes_on_the_results": {"notes": ["Every transition is moved up by 0.22 eV, which makes the least direct gap 1.54 eV, as in HSE06. The band gap in HSE06 is 0.45 eV, and without phonons nothing is absorbed between the two.", "The transition across r²SCAN's least direct gap, at a point near k = (0.17, 0.06, 0), is allowed: its Kane energy 2|p|²/m is 1.84 eV, as a mean over polarisations. Another strong transition lies only 0.14 eV higher, and isn't counted.", "Up to 9 eV, the mean ε₂, smoothed, has peaks of 20 at 2.0 eV, 16 at 4.4 eV and 13 at 5.4 eV.", "Light of 589 nm lies above the direct gap, so the index there is the real part of a complex one, which we haven't tested and which can change fast with the wavelength. The index doesn't rise from 656 nm to 486, where it is 5.45 and 3.84, so it has no Abbe number.", "Sunlight (AM1.5G) offers 66.8 mA/cm² above the band gap of 0.45 eV, of which a film 500 nm thick on a mirror, with no reflection at its front, absorbs 27.5 by direct transitions. With only the radiative loss of a perfect absorber with that gap, a film's efficiency would be 4.5%. With so indirect a gap a real film also absorbs with a phonon's help, as silicon does, and could be far more efficient.", "Spin–orbit coupling, which is left out, narrows the least direct gap by an estimated 0.08 eV, and may move the onsets by as much.", "The remaining notes are on the crystal's structure and ground state.", "Learned potentials relaxed some other structures of this formula and put them higher, and DFT didn't calculate them, so one may still be lower.", "Without spin–orbit coupling, a narrow gap in r²SCAN of a compound of Sb, Te, Hg or Tl can be too wide as well as too narrow."], "on_the_method": {"known_error": "We have no test with 4f electrons held in the core, and in our tests on 54 other crystals with direct gaps over 1.2 eV, it missed the refractive index measured below the gap by 3% on average."}}, "run_times": {"this_property": ["Our DFT code, HSE06 single point with band energies (3 atoms, 6×6×6 k-mesh, bands at 1 k-point): 11 s on 16 vCPUs (AMD EPYC).", "Our DFT code, r²SCAN single point with independent-particle optics, 2 runs (3 atoms, 8×8×8 k-mesh): 10 s (1 k-point for the optics, 16 empty bands) and 23 s (23 empty bands) on 4 vCPUs (Intel Xeon).", "Together these used 5.1 vCPU-minutes."]}}